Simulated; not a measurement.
{"formula": "La4GeSb2Te", "space_group": "P2/m", "property": "orbital make-up of the electronic states", "method": {"name": "r²SCAN+rVV10, with Löwdin's projections of the states", "program": "our DFT code", "known_error": "In our tests on 61 crystals, our DFT code and VASP agreed within 0.05 eV on a centre and 1 point on a share nine times in ten, but another choice of orbitals often changes a share by 10 to 60% of itself, and typically moves a centre by 0.1 eV, or by 0.3 for an early metal's d and 0.7 for a metal's p."}, "notes": ["Our DFT code projects the states on free atoms' orbitals, made orthogonal by Löwdin's method, and our own script averages over energy, so counts and shares are approximate.", "A shell's centre is the mean energy of the middle 80% of its filled states, over all its element's atoms, and its marks are the means around their 10% and 90% points. Its count includes its share of the bonds, so a formally empty shell has one too.", "Energies are from the Fermi level, and states are counted down to −12 eV, or −17 for La 5d, Ge 4s, Ge 4p, Sb 5s, Sb 5p, Te 5s and Te 5p. A shell may have gaps between its marks, so its centre is a mean and needn't be a level. Weight in a distant band can pull a mark far out, and the centre too.", "Densities of states are of both spins, and are converged to about 5%, except beside narrow peaks and in dips. Those at the Fermi level are averaged over about 0.1 eV, so beside a steep edge they take in its tail.", "The rest of the states lies in shells that aren't named, such as most elements' outer s, or in no orbital, as between the atoms. Most metals' empty p shells aren't projected on, so their neighbours' counts and shares take in part of that weight.", "The d shell of La is wide enough to take in part of the neighbours' states, so its weight in the filled states and at the Fermi level can be too high.", "The f shell of La is empty in the free atom, so its count is mixed in from other states, and its weight in the filled states and at the Fermi level depends much on the projection.", "These states are calculated without spin–orbit coupling, which would split Sb 5p and Te 5p."], "structure": {"cell": {"a": 7.888, "b": 4.554, "c": 7.915, "beta": 109.27}, "sites": [["La", "2m", 0.2482, 0, 0.7627], ["La", "2n", 0.2415, 0.5, 0.2377], ["Ge", "1a", 0, 0, 0], ["Sb", "1e", 0.5, 0.5, 0], ["Sb", "1g", 0.5, 0, 0.5], ["Te", "1f", 0, 0.5, 0.5]], "relaxed_in": "r²SCAN+rVV10", "starting_structure": "a calculated one from the Alexandria database"}, "values": {"filled_shells": {"La 5d": {"electrons_per_atom": 2.0, "centre_eV": null, "lower_mark_eV": null, "upper_mark_eV": -0.6}, "La 4f": {"electrons_per_atom": 0.1, "centre_eV": -1.37, "lower_mark_eV": -4.4, "upper_mark_eV": -0.3}, "Ge 4s": {"electrons_per_atom": 1.4, "centre_eV": -7.17, "lower_mark_eV": -7.3, "upper_mark_eV": -6.8}, "Ge 4p": {"electrons_per_atom": 3.1, "centre_eV": -0.88, "lower_mark_eV": -2.1, "upper_mark_eV": -0.4}, "Sb 5s": {"electrons_per_atom": 1.5, "centre_eV": -8.62, "lower_mark_eV": -8.9, "upper_mark_eV": -8.2}, "Sb 5p": {"electrons_per_atom": 3.7, "centre_eV": -1.79, "lower_mark_eV": -2.7, "upper_mark_eV": -1.0}, "Te 5s": {"electrons_per_atom": 1.6, "centre_eV": -11.57, "lower_mark_eV": -11.6, "upper_mark_eV": -11.4}, "Te 5p": {"electrons_per_atom": 4.4, "centre_eV": -3.34, "lower_mark_eV": -3.8, "upper_mark_eV": -2.1}}, "states_at_the_fermi_level_per_eV_per_atom": 0.14, "mean_states_per_eV_per_atom_in_ranges_from_the_fermi_level": {"−1.5 to 0 eV": 0.72, "−0.3 to 0 eV": 0.2, "0 to 0.3 eV": 0.17, "0 to 1.5 eV": 0.42}, "shares_at_the_fermi_level_percent": {"La 5d": 47, "Ge 4p": 23, "Sb 5p": 17, "La 4f": 9, "Te 5p": 1, "the rest": 3}, "states_at_the_fermi_level_per_eV_per_atom_of_its_element": {"La 5d": 0.13, "La 4f": 0.026, "Ge 4s": 0.001, "Ge 4p": 0.25, "Sb 5s": 0.001, "Sb 5p": 0.091, "Te 5s": 0.0, "Te 5p": 0.013}}, "ground_state": {"method": "r²SCAN+rVV10", "program": "our DFT code", "energy_above_hull_meV_per_atom": 25, "magnetic_order": "none"}, "notes_on_the_results": {"notes": ["Part of La 5d lies far down, among the s bands, which pull its lower mark down to −7.0 eV, and can pull its centre too, which comes out at −2.11 eV, so neither is given as a value.", "Within 1.5 eV of the Fermi level the density of states, per eV and atom and averaged over about 0.1 eV, is highest (1.19) at −1.45 eV. It stays above half of that from −2.48 to −1.23 eV, which reaches beyond those 1.5 eV. Within 1.5 eV of the Fermi level it is lowest (0.13) at −0.05 eV."]}, "run_times": {"this_property": ["Our DFT code, r²SCAN+rVV10 single point with density of states (8 atoms, 200 k-points, 1,215-point k-mesh for the density of states): 60 s on 16 vCPUs (AMD EPYC)."]}}